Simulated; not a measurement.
{"formula": "Ba3Pd2Ag2Zn4", "space_group": "P-3m1", "property": "plasma frequency and Fermi velocity", "method": {"name": "r²SCAN", "program": "The DFT code and BoltzTraP2 26.3.1", "known_error": "In our tests on 28 metals, its plasma frequencies missed the measured ones by 13% in the median and were mostly too high, most of all in the magnets Fe and FeSn, at 1.7 and 2.6 times the measured."}, "notes": ["BoltzTraP2 interpolated the bands from 635 irreducible k-points. The sums over the Fermi surface are at 300 K, without spin–orbit coupling. The plasma frequency is Drude's, unscreened. All electrons are taken to have one mean free path λ, which isn't calculated. Correlations that make electrons heavier are left out."], "structure": {"cell": {"a": 4.516, "c": 16.474}, "sites": [["Ba", "1a", 0, 0, 0], ["Ba", "2c", 0, 0, 0.2763], ["Pd", "2d", "1/3", "2/3", 0.1368], ["Ag", "2d", "1/3", "2/3", 0.583], ["Zn", "2d", "1/3", "2/3", 0.4245], ["Zn", "2d", "1/3", "2/3", 0.8616]], "relaxed_in": "r²SCAN", "starting_structure": "a calculated one from the Alexandria database"}, "values": {"plasma_frequency_eV": 3.81, "rms_fermi_velocity_1e5_m_per_s": 6.31, "resistivity_times_mean_free_path_1e-16_ohm_m2": 23.1, "lowest_plasma_frequency_eV": 2.8, "highest_plasma_frequency_eV": 4.23, "resistivity_times_mean_free_path_along_best_axis_1e-16_ohm_m2": 18.7, "resistivity_times_mean_free_path_along_worst_axis_1e-16_ohm_m2": 43.6}, "ground_state": {"method": "r²SCAN", "program": "dft", "energy_above_hull_meV_per_atom": 116, "magnetic_order": "none"}, "notes_on_the_results": {"notes": ["The plasma frequency is 4.23 eV in the ab plane and 2.80 along c, with a root mean square of 3.81. On their own k-mesh, these sums have 0.37 states per eV and atom at the Fermi level.", "The resistivity times λ is 18.7 × 10⁻¹⁶ Ω m² in the ab plane and 43.6 along c, with a harmonic mean of 23.1."]}, "run_times": {"this_property": ["r²SCAN single point with band energies (11 atoms, 225 k-points, bands at 36 k-points): 38 s on 4 vCPUs (Intel Xeon).", "r²SCAN single point with band energies, 6 runs (11 atoms, 225 k-points): from 11 s (bands at 100 k-points) to 66 s (bands at 320 k-points) on 16 vCPUs, summing to 3.7 min.", "BoltzTraP2, band interpolation and Boltzmann transport, 4 runs (11 atoms, 6 bands): from 7 s (36 irreducible k-points) to 14 s (635 irreducible k-points) on 4 vCPUs (AMD EPYC), summing to 42 s.", "Together these used 64 vCPU-minutes."]}}